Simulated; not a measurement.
{"formula": "Mn5CuAl6", "space_group": "Cmmm", "property": "electric field gradients and quadrupole couplings", "method": {"name": "r²SCAN", "program": "dft", "known_error": "In our tests on 74 crystals, none a known magnet or with a U, 83 quadrupole couplings lay typically 10% from the measured ones, but small ones can be far off, and in four salts with nearly degenerate d orbitals Fe's Mössbauer splittings were mostly 1.6 to 3 times too large."}, "notes": ["The gradients are for atoms at rest. Vzz is the tensor's principal value of largest size. A coupling is the size of eQVzz/h, for the isotope's tabulated quadrupole moment Q (Stone, IAEA, INDC(NDS)-0833, 2021). A site's number counts its element's sites in the structure's order.", "The gradients are those of the magnetic state, whose order, uneven filling of the orbitals or slight distortion can give a site a gradient or an asymmetry that the structure's symmetry forbids. Where it makes a site's atoms differ, the largest is given. An NQR line leaves out the hyperfine field of that order, which would split it.", "The remaining notes are on the crystal's structure and ground state.", "r²SCAN can give a metal moments that are too large, or that the real one lacks, and can choose the wrong order.", "r²SCAN's large moments on Mn made several metals' volumes over 5% too large in our tests."], "caution": "Some of these results are doubtful; see the notes after them.", "structure": {"cell": {"a": 3.929, "b": 11.85, "c": 7.086}, "sites": [["Mn", "2a", 0, 0, 0], ["Mn", "4i", 0, 0.3346, 0], ["Mn", "4j", 0, 0.3316, 0.5], ["Cu", "2d", 0, 0, 0.5], ["Al", "4l", 0, 0.5, 0.2537], ["Al", "8n", 0, 0.167, 0.2504]], "relaxed_in": "r²SCAN", "starting_structure": "a calculated one from the Alexandria database"}, "values": {"sites": {"Mn1": {"Vzz_1e21_V_per_m2": 5.41, "asymmetry": 0.03, "isotope": "55Mn", "quadrupole_coupling_size_MHz": 43.1, "highest_NQR_line_MHz": 12.9}, "Mn2": {"Vzz_1e21_V_per_m2": 4.82, "asymmetry": 0.02, "isotope": "55Mn", "quadrupole_coupling_size_MHz": 38.5, "highest_NQR_line_MHz": 11.5}, "Mn3": {"Vzz_1e21_V_per_m2": 3.17, "asymmetry": 0.2, "isotope": "55Mn", "quadrupole_coupling_size_MHz": 25.3, "highest_NQR_line_MHz": 7.53}, "Cu": {"Vzz_1e21_V_per_m2": 2.96, "asymmetry": 0.17, "Vzz_axis": "along c", "isotope": "63Cu", "quadrupole_coupling_size_MHz": 15.7, "highest_NQR_line_MHz": 7.91}, "Al1": {"Vzz_1e21_V_per_m2": 0.71, "asymmetry": 0.93, "isotope": "27Al", "quadrupole_coupling_size_MHz": 2.52, "highest_NQR_line_MHz": 0.675}, "Al2": {"Vzz_1e21_V_per_m2": -0.99, "asymmetry": 0.92, "isotope": "27Al", "quadrupole_coupling_size_MHz": 3.5, "highest_NQR_line_MHz": 0.938}}}, "ground_state": {"method": "r²SCAN", "program": "dft", "energy_above_hull_meV_per_atom": 11, "magnetic_order": "ferrimagnetic"}, "notes_on_the_results": {"notes": ["By Löwdin's projections, Cu's d orbitals hold 9.69 electrons, and dxy + dx²−y² − (dxz + dyz)/2 − dz² is +0.01, with z along the axis of Vzz. These counts move charge from anions to cations, so they compare only between sites with like neighbours, and to about 0.03 electron. A positive imbalance makes Vzz more positive, but uneven p orbitals, which aren't counted, often outweigh it.", "At Mn1, Mn2, Mn3, Al1 and Al2, a coarser mesh of k-points may change the gradient by up to a quarter, or by 0.04 × 10²¹ V/m² where it is small.", "Where the asymmetry is near 1, Vzz's sign and axis say little.", "The remaining notes are on the crystal's structure and ground state.", "The crystal's relaxation moved far from the starting structure."]}, "run_times": {"this_property": ["r²SCAN single point with electric field gradients, 2 runs (12 atoms, spin-polarised): 33 s (540 k-points) and 71 s (1,152 k-points) on 16 vCPUs (AMD EPYC).", "r²SCAN single point (12 atoms, 540 k-points, spin-polarised): 43 s on 16 vCPUs (AMD EPYC).", "Together these used 39 vCPU-minutes."]}}